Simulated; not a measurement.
{"formula": "ThC2", "space_group": "C2/c", "property": "phonon spectrum", "method": {"name": "harmonic phonons by finite displacements in r²SCAN", "program": "The DFT code for the forces and phonopy 4.13 for the interpolation, with our own scripts for the force constants and sums", "known_error": "In our tests on crystals that r²SCAN makes metals without moments, the entropy at 298 K was typically 2% from the measured one and at worst 13% too low (13 crystals), the highest optical frequency at Γ, without any longitudinal shift, typically 4% and at worst 14% (14), and the zone's boundary wasn't tested."}, "notes": ["The force constants are from frozen waves at 12 distinct wavevectors, on a superlattice that is at least 13 Å across.", "The electrons are smeared by 0.15 eV, which weakens any anomaly that comes from the Fermi surface.", "The sums over the modes are given whether or not the crystal survives to each temperature, and leave out anharmonicity, thermal expansion and the electrons' part.", "The k-points can move a metal's low modes far: in our tests a denser mesh raised one by half in one metal, and made a large imaginary one real in another.", "An instability that the Fermi surface causes between the calculated wavevectors could be missed, as could a weak one to a uniform strain.", "The Debye temperature is that of a Debye spectrum with the same mean frequency, and can lie far from the usual one, which rests on the sound waves.", "The dispersion's lines are in the reciprocal axes of the conventional cell, and run from Γ up to the wave that doubles the primitive cell. A point with * is interpolated, which is least sure for the lowest branches, and can make a real mode imaginary.", "Wavevectors q are in the reciprocal axes of the conventional cell.", "The vibrations are calculated without spin–orbit coupling, which can shift them with such heavy atoms."], "caution": "The crystal's structure or ground state is in some doubt; see the notes after the results.", "structure": {"cell": {"a": 6.732, "b": 4.255, "c": 6.749, "beta": 103.49}, "sites": [["Th", "4e", 0, 0.2109, 0.25], ["C", "8f", 0.1992, 0.3673, 0.947]], "relaxed_in": "r²SCAN", "starting_structure": "a calculated one from the Materials Project"}, "values": {"has_imaginary_modes": false, "highest_frequency_cm-1": 1552, "optical_frequencies_at_gamma_cm-1": [84, 102, 112, 258, 290, 349, 368, 379, 399, 460, 464, 471, 506, 1464, 1552], "frequencies_at_zone_boundary_cm-1": {"q = (0, 0, 1/2)": [51, 51, 80, 80, 99, 99, 269, 269, 367, 367, 388, 388, 466, 466, 485, 485, 1506, 1506], "q = (1/2, 1/2, 0)": [66, 82, 88, 102, 108, 119, 275, 297, 361, 381, 387, 396, 457, 467, 476, 477, 1395, 1465], "q = (1, 0, 0)": [76, 90, 98, 101, 114, 121, 248, 274, 346, 367, 395, 442, 447, 477, 482, 482, 1422, 1426], "q = (1/2, 1/2, 1/2)": [78, 83, 92, 98, 102, 114, 261, 302, 341, 373, 387, 411, 442, 471, 474, 490, 1381, 1466], "q = (1, 0, 1/2)": [80, 80, 103, 103, 124, 124, 249, 249, 386, 386, 408, 408, 464, 464, 476, 476, 1429, 1429]}, "dispersion_cm-1": {"(ζ, 0, 0)": {"ζ = 0": [0, 0, 0, 84, 102, 112, 258, 290, 349, 368, 379, 399, 460, 464, 471, 506, 1464, 1552], "ζ = 1/4*": [32, 40, 58, 91, 105, 115, 254, 276, 353, 374, 384, 391, 460, 474, 478, 500, 1466, 1542], "ζ = 1/2*": [58, 73, 91, 100, 114, 118, 254, 254, 368, 368, 372, 409, 459, 482, 490, 490, 1459, 1506], "ζ = 3/4*": [76, 90, 93, 110, 111, 120, 247, 266, 353, 366, 388, 431, 459, 461, 488, 494, 1436, 1453], "ζ = 1": [76, 90, 98, 101, 114, 121, 248, 274, 346, 367, 395, 442, 447, 477, 482, 482, 1422, 1426]}, "(0, ζ, 0)": {"ζ = 0": [0, 0, 0, 84, 102, 112, 258, 290, 349, 368, 379, 399, 460, 464, 471, 506, 1464, 1552], "ζ = 1/4*": [39, 59, 67, 94, 102, 112, 265, 293, 345, 363, 387, 409, 450, 462, 480, 490, 1444, 1517], "ζ = 1/2*": [71, 96, 100, 100, 106, 108, 270, 290, 336, 352, 396, 420, 452, 465, 493, 496, 1420, 1457], "ζ = 3/4*": [81, 87, 93, 111, 115, 119, 257, 285, 342, 355, 400, 435, 443, 465, 484, 486, 1426, 1434], "ζ = 1": [76, 90, 98, 101, 114, 121, 248, 274, 346, 367, 395, 442, 447, 477, 482, 482, 1422, 1426]}, "(0, 0, ζ)": {"ζ = 0": [0, 0, 0, 84, 102, 112, 258, 290, 349, 368, 379, 399, 460, 464, 471, 506, 1464, 1552], "ζ = 1/8*": [18, 18, 28, 84, 102, 111, 259, 288, 351, 370, 379, 398, 461, 466, 470, 504, 1467, 1549], "ζ = 1/4*": [33, 35, 53, 83, 102, 107, 261, 282, 355, 373, 379, 395, 462, 469, 471, 500, 1476, 1538], "ζ = 3/8*": [45, 47, 71, 82, 101, 102, 264, 275, 361, 372, 383, 392, 464, 468, 478, 493, 1489, 1523], "ζ = 1/2": [51, 51, 80, 80, 99, 99, 269, 269, 367, 367, 388, 388, 466, 466, 485, 485, 1506, 1506]}}, "density_of_states": {"bin_width_cm-1": 100, "percent_of_modes": [20, 13, 11, 18, 26, 0, 0, 0, 0, 0, 0, 0, 0, 0, 9, 1]}, "mean_frequency_cm-1": 412, "mean_frequency_by_element_cm-1": {"Th": 100, "C": 568}, "debye_temperature_of_the_mean_frequency_K": 790, "widest_gap_cm-1": 875, "branch_groups": [{"branches": 6, "range_cm-1": [0, 126], "kinetic_energy_percent": {"Th": 97}}, {"branches": 2, "range_cm-1": [245, 302], "kinetic_energy_percent": {"C": 98}}, {"branches": 8, "range_cm-1": [336, 506], "kinetic_energy_percent": {"C": 98}}, {"branches": 2, "range_cm-1": [1381, 1552], "kinetic_energy_percent": {"C": 100}}], "zero_point_energy_meV_per_atom": 76.6, "vibrational_free_energy_meV_per_atom": {"50 K": 76, "100 K": 74, "200 K": 61, "298 K": 42, "600 K": -53, "1000 K": -233}, "vibrational_entropy_J_per_K_mol_atoms": {"50 K": 2.6, "100 K": 7.4, "200 K": 15.8, "298 K": 22.6, "600 K": 37.0, "1000 K": 48.8}, "isochoric_heat_capacity_J_per_K_mol_atoms": {"50 K": 4.9, "100 K": 9.1, "200 K": 15.4, "298 K": 18.6, "600 K": 22.2, "1000 K": 23.7}, "isochoric_specific_heat_at_298_K_J_per_g_K": 0.218, "mean_on_site_force_constant_N_per_m": {"Th": 180, "C": 344}, "rms_displacement_along_one_axis_at_298_K_Å": {"Th": 0.069, "C": 0.082}, "rms_displacement_along_one_axis_at_0_K_Å": {"Th": 0.029, "C": 0.059}, "rms_displacement_by_axis_at_298_K_Å": {"Th": {"a": 0.068, "b": 0.068, "c": 0.071}, "C": {"a": 0.082, "b": 0.081, "c": 0.082}}}, "measured": ["Measured: heat capacity 13.55 cal/(mol K) (293 K).", "Measured: heat capacity 56.97 J/(mol K) (299.21 K).", "Measured: standard entropy 70.3 J/(mol K), or 23.4 J/(K·mol of atoms) (α, monoclinic).", "Measured: standard entropy 70.3 J/(mol K) (α, 298 K)."], "ground_state": {"method": "r²SCAN", "program": "dft", "energy_above_hull_meV_per_atom": 0, "magnetic_order": "none"}, "notes_on_the_results": {"notes": ["The zone's boundary is listed only where a wave doubles the cell. The softest mode there has 95% of its kinetic energy on Th. Th moves furthest.", "The remaining notes are on the crystal's structure and ground state.", "Learned potentials relaxed some other structures of this formula and put them higher, and DFT didn't calculate them, so one may still be lower."]}, "run_times": {"this_property": ["r²SCAN single point (6 atoms, 960 k-points): 37 s on 4 vCPUs (Intel Xeon).", "r²SCAN single point, 86 runs: from 12 s (6 atoms, 960 k-points) to 3.5 min (36 atoms, 160 k-points) on 16 vCPUs, summing to 1.7 h.", "phonopy, phonon spectrum and thermal properties from given force constants (6 atoms): 1 s on 4 vCPUs (Intel Xeon).", "phonopy, phonon density of states from given force constants (6 atoms): 1 s on 4 vCPUs (Intel Xeon).", "phonopy, phonon dispersion from given force constants (6 atoms): 1 s on 4 vCPUs (Intel Xeon).", "Together these used 27 vCPU-hours."]}}